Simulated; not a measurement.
{"formula": "Nb14WMn", "space_group": "P4/mmm", "property": "Bader charges", "method": {"name": "r²SCAN, with Bader's analysis of the density", "program": "our DFT code", "known_error": "In our tests on over 100 crystals, our DFT code's and VASP's mean charges of an element differed by 0.01 e in the median, and by about 0.3 e at most, in perchlorates, where our DFT code's match a calculation with all the electrons."}, "notes": ["Sites are numbered by element in the order of the structure's list, and are given only where an element's atoms differ by 0.05 e or more.", "A Bader charge is not an oxidation state: in a salt it's usually smaller, and in an alloy it also counts how the atoms share the space.", "Our own script averages the atoms' charges, and gives any maximum of the density on a bond between two like atoms of a non-metal or metalloid to those atoms.", "Electrons between the atoms, as in an electride, count as an atom's unless the density has a maximum there.", "The values leave out spin–orbit coupling.", "The remaining notes are on the crystal's structure and ground state.", "r²SCAN can give a metal moments that are too large, or that the real one lacks, and can choose the wrong order."], "structure": {"cell": {"a": 6.554, "c": 6.572}, "sites": [["Nb", "1a", 0, 0, 0], ["Nb", "1c", 0.5, 0.5, 0], ["Nb", "2e", 0, 0.5, 0.5], ["Nb", "2f", 0, 0.5, 0], ["Nb", "8r", 0.2469, 0.2469, 0.2519], ["W", "1b", 0, 0, 0.5], ["Mn", "1d", 0.5, 0.5, 0.5]], "relaxed_in": "r²SCAN", "starting_structure": "a calculated one from the Alexandria database"}, "values": {"mean_charges_e": {"Nb": 0.1, "W": -0.98, "Mn": -0.39}, "charges_of_unlike_sites_e": {"Nb1": 0.03, "Nb2": -0.05, "Nb3": 0.06, "Nb4": 0.03, "Nb5": 0.15}, "mean_basin_volumes_Å3": {"Nb": 17.5, "W": 21.0, "Mn": 16.5}}, "ground_state": {"method": "r²SCAN", "program": "our DFT code", "energy_above_hull_meV_per_atom": 17, "magnetic_order": "antiferromagnetic"}, "run_times": {"this_property": ["Our DFT code, r²SCAN single point with Bader charges (32 atoms, 350 k-points, spin-polarised): 2.8 min on 16 vCPUs (AMD EPYC)."]}}